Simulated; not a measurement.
{"series": "A molecule breaks one of a surface atom's bonds (the etchant: F₂; the proton's relay: none; the surface: Si(110), with one F on each top Si atom; the site: 1; the atom's end groups: F; the atom's bonds to the solid: 3; the kind of bond: one to the solid)", "what_changes": "the bond", "about": "These values are gathered from the members' own records, and the series may have further members that aren't given here. A pair of members is compared in the methods that have both. The methods disagree on it if two put it in opposite orders, each by more than any stated margin, and it's otherwise too close to tell if one is within that margin. Signs are counted likewise. A percentage is null where the mean size is within the margin. Agreement between methods doesn't show that they're right.", "quantities": [{"quantity": "the reaction energy, in eV", "methods_and_checks": [{"for": ["to *Si (a back bond)"], "about": "Plane-wave PAW DFT on slabs in VASP 6.6.1, with no zero-point terms. A learned potential proposed the structures, r²SCAN+rVV10 converged them, and any other method is a single point on those. Where 17 saddles from the same search were set against experiments, mostly for small molecules on silicon and metals, r²SCAN+rVV10's energy from the gas was off by 0.38 eV on average (70% of their mean size), and too low in 16. Against seven measured activation energies of eliminations from silanes, halodisilanes and germanes in the gas, r²SCAN+rVV10 with zero-point terms was off by 0.18 eV on average (8%), and missed our mark on the changes between like reactions (0.28 eV off, or about 100% of their mean size). On those molecules ωB97M-V (7%) and CCSD(T) (5%) met our marks. The highest step of one atom's removal didn't predict the measured activation energies of eight whole etches of Si and SiO₂, and missed our mark. Three of those, all by halogens or their atoms, had a stage for which no path to a stable product was found, and the other five were off by 0.8 eV on average (about 80%). These checks, and any counts of repeated searches, are from calculations in our DFT code, another code. The quickest 26 of 28 steps that were searched afresh in both codes had the same sort of outcome, though in one a search found only a part of the path. Their r²SCAN+rVV10 barriers and other energies differed by a mean 0.018 eV (under 2%), and by at most 0.05 eV but for two reaction energies (0.13 and 0.28 eV), whose searches probably found different products. The other 2 weren't compared. RPBE has no dispersion term, so can put a state that dispersion binds, as it does a large adsorbed molecule, far too high. The methods' agreement is therefore also counted without it."}, {"for": ["to *SiF (a chain bond)"], "about": "Plane-wave PAW DFT on slabs in VASP 6.6.1, with no zero-point terms. A learned potential proposed the structures, r²SCAN+rVV10 converged them, and any other method is a single point on those. Where 17 saddles from the same search were set against experiments, mostly for small molecules on silicon and metals, r²SCAN+rVV10's energy from the gas was off by 0.38 eV on average (70% of their mean size), and too low in 16. Against seven measured activation energies of eliminations from silanes, halodisilanes and germanes in the gas, r²SCAN+rVV10 with zero-point terms was off by 0.18 eV on average (8%), and missed our mark on the changes between like reactions (0.28 eV off, or about 100% of their mean size). On those molecules ωB97M-V (7%) and CCSD(T) (5%) met our marks. The highest step of one atom's removal didn't predict the measured activation energies of eight whole etches of Si and SiO₂, and missed our mark. Three of those, all by halogens or their atoms, had a stage for which no path to a stable product was found, and the other five were off by 0.8 eV on average (about 80%). These checks, and any counts of repeated searches, are from calculations in our DFT code, another code. The quickest 26 of 28 steps that were searched afresh in both codes had the same sort of outcome, though in one a search found only a part of the path. Their r²SCAN+rVV10 barriers and other energies differed by a mean 0.018 eV (under 2%), and by at most 0.05 eV but for two reaction energies (0.13 and 0.28 eV), whose searches probably found different products. The other 2 weren't compared. RPBE has no dispersion term, so can put a state that dispersion binds, as it does a large adsorbed molecule, far too high. The methods' agreement is therefore also counted without it. A value “on a cluster” is a hybrid's on the slab, corrected to the named method on a cluster that is cut from it, and so isn't independent of that hybrid's."}], "members": [{"member": "to *Si (a back bond)", "note": "Its own record lists a doubt. A search for the etchant's first reaction there has a record of its own. In the surface after the step F86 lies 2.1 Å under Si49, where it may not get directly from the gas.", "r²SCAN+rVV10": -7.43, "HSE06-D3(BJ)": -7.04, "rev-vdW-DF2": -7.0, "RPBE": -6.44}, {"member": "to *SiF (a chain bond)", "note": "Its own record lists a doubt. A search for the etchant's first reaction there has a record of its own.", "r²SCAN+rVV10": -7.06, "CCSD(T) on a cluster": -6.98, "HSE06-D3(BJ)": -6.66, "rev-vdW-DF2": -6.48, "RPBE": -5.55, "ωB97M-V on a cluster": -7.06}], "agreement": {"margin": 0.03, "all methods but RPBE and CCSD(T) on a cluster and ωB97M-V on a cluster": {"on_each_member's_sign": {"agree": 2, "disagree": 0}, "on_each_pair's_order": {"agree": 1, "disagree": 0}}, "all methods": {"on_each_member's_sign": {"agree": 2, "disagree": 0}, "on_each_pair's_order": {"agree": 1, "disagree": 0}}, "HSE06-D3(BJ) against r²SCAN+rVV10": {"on_each_member's_sign": {"agree": 2, "disagree": 0}, "on_each_pair's_order": {"agree": 1, "disagree": 0}, "mean_difference": 0.395, "mean_absolute_difference_as_percent_of_the_mean_size": 5.5, "mean_absolute_difference_in_changes_between_members_as_percent_of_their_mean_size": 2.7}, "rev-vdW-DF2 against r²SCAN+rVV10": {"on_each_member's_sign": {"agree": 2, "disagree": 0}, "on_each_pair's_order": {"agree": 1, "disagree": 0}, "mean_difference": 0.505, "mean_absolute_difference_as_percent_of_the_mean_size": 7.0, "mean_absolute_difference_in_changes_between_members_as_percent_of_their_mean_size": 40.5}, "RPBE against r²SCAN+rVV10": {"on_each_member's_sign": {"agree": 2, "disagree": 0}, "on_each_pair's_order": {"agree": 1, "disagree": 0}, "mean_difference": 1.25, "mean_absolute_difference_as_percent_of_the_mean_size": 17.3, "mean_absolute_difference_in_changes_between_members_as_percent_of_their_mean_size": 140.5}}}]}